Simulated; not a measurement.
{"formula": "Bi2ZnS4", "space_group": "C2/m", "property": "electronic permittivity and Born charges", "method": {"name": "HSE06 perturbation theory, with the ions held, on the structure from r²SCAN", "program": "dft", "known_error": "In our tests of HSE06 on 19 crystals without moments, the electronic permittivity was typically 2% from the measured one, and at worst 35% too low."}, "notes": ["The indices and the reflectance, at normal incidence, hold well below the gap and above the vibrations, and the polarisability is by Clausius and Mossotti's relation. A single permittivity is a mean over directions, and the single index and the reflectance follow from the mean electronic permittivity. The principal indices are listed lowest first, and the birefringence is their spread.", "Tensors have x along a and y in the plane of a and b, and a Born tensor is that of the atom at its site's listed position, with a row for each direction of the field. An element's sites are numbered in the structure's order.", "The values leave out spin–orbit coupling.", "The remaining notes are on the crystal's structure and ground state.", "Without spin–orbit coupling, the gap in r²SCAN of a compound of Pb, Bi or Po can be far wider than the real one, as it is in PbTe and Bi₂Te₃.", "With spin–orbit coupling a gap in r²SCAN is usually too narrow, so it needn't be nearer the real one than the gap without."], "caution": "Some of these results are doubtful; see the notes after them.", "values": {"electronic_permittivity": 9.38, "refractive_index": 3.06, "principal_refractive_indices": [2.839, 2.992, 3.334], "birefringence": 0.495, "reflectance_below_the_gap": 0.258, "electronic_polarisability_Å3_per_formula_unit": 29.3, "electronic_permittivity_tensor": [[8.91, 0, 0.19], [0, 11.1, 0], [0.19, 0, 8.1]], "born_charges_e": [{"site": "Bi1", "mean": 4.78, "tensor": [[3.93, 0, 0.44], [0, 6.09, 0], [-0.28, 0, 4.3]]}, {"site": "Bi2", "mean": 4.64, "tensor": [[3.69, 0, 0], [0, 6.45, 0], [0.67, 0, 3.79]]}, {"site": "Zn1", "mean": 2.92, "tensor": [[3.88, 0, -0.53], [0, 3.15, 0], [-0.55, 0, 1.72]]}, {"site": "Zn2", "mean": 3.08, "tensor": [[4.14, 0, 0.41], [0, 3.34, 0], [0.48, 0, 1.74]]}, {"site": "S1", "mean": -3.01, "tensor": [[-2.8, 0, -0.64], [0, -3.78, 0], [-1.03, 0, -2.44]]}, {"site": "S2", "mean": -3.04, "tensor": [[-2.72, 0, 0.54], [0, -4.41, 0], [0.81, 0, -1.99]]}, {"site": "S3", "mean": -3.05, "tensor": [[-2.92, 0, -0.35], [0, -3.7, 0], [-0.45, 0, -2.54]]}, {"site": "S4", "mean": -3.32, "tensor": [[-3.19, 0, 0.07], [0, -3.9, 0], [0.31, 0, -2.86]]}]}, "structure": {"cell": {"a": 12.78, "b": 3.99, "c": 14.508, "beta": 115.72}, "sites": [["Bi", "4i", 0.2229, 0, 0.3714], ["Bi", "4i", 0.3514, 0, 0.136], ["Zn", "2a", 0, 0, 0], ["Zn", "2c", 0, 0, 0.5], ["S", "4i", 0.0097, 0, 0.1622], ["S", "4i", 0.153, 0, 0.6661], ["S", "4i", 0.335, 0, 0.9515], ["S", "4i", 0.3935, 0, 0.5573]], "relaxed_in": "r²SCAN", "starting_structure": "a calculated one from the Open Quantum Materials Database"}, "ground_state": {"method": "r²SCAN", "program": "dft", "energy_above_hull_meV_per_atom": 68, "magnetic_order": "none"}, "notes_on_the_results": {"notes": ["Those differ slightly, which adds to the error of any difference between the runs, and can by itself fail a check.", "The field's first k-mesh was too coarse, so HSE06's response is from a finer one.", "The structure's stability wasn't tested in HSE06. In r²SCAN a vibration at Γ is imaginary, at 84i cm⁻¹."]}, "run_times": {"this_property": ["HSE06 single point (14 atoms, 25 k-points): 28 s on 16 vCPUs (Intel Xeon).", "HSE06 DFPT permittivity and Born charges with their ground state (14 atoms, 25 k-points): 11 min on 32 vCPUs (Intel Xeon).", "r²SCAN DFPT permittivity and Born charges with their ground state (14 atoms, 25 k-points): 87 s on 16 vCPUs (Intel Xeon).", "r²SCAN DFPT permittivity and Born charges with their ground state (14 atoms, 54 k-points, further k-points of its own for the field's response): 48 s on 16 vCPUs (AMD EPYC).", "HSE06 DFPT permittivity and Born charges with their ground state (14 atoms, 64 k-points, further k-points of its own for the field's response): 3.4 min on 32 vCPUs (Intel Xeon).", "Together these used 8.6 vCPU-hours."]}}